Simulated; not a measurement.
{"material": "amorphous SiO₂/largely crystalline HfO₂ with an oxide layer of Li, at 10.9×10¹⁴ cations/cm²", "family": "thinner and thicker dipole layers between amorphous silica and largely crystalline hafnia", "design": {"dopant": "Li", "codopant": null, "share": 50, "cations": 12}, "added_cations_1e14_per_cm2": {"Li": 10.88}, "method": "Learned potentials made this structure. NEP89 quenched the two films, and PET-MAD relaxed them, and then, with every mass set to 25 u, melted the middle of the stack at 5000 K, held it at 3200 K for 4.5 ps, cooled it to 1400 K in 9 ps and then to 100 K, and relaxed it. r²SCAN at 500 eV (PAW, Γ point, dipole correction) then relaxed it for up to 12 steps, towards 0.12 eV/Å. Atoms tagged 0 stayed where the potentials put them, and those tagged 2 moved as one body. The undoped stacks' and crystalline oxides' values were calculated beforehand in the DFT code, with the same PAW files. A threshold shift is the vacuum step of a blank, which is the same stack with a layer of HfO₂, less this stack's. The blank's layer has as many cations as this one. What HSE06 adds to the blank is taken from a blank with eight. No cell was tested for whether bonds still join the silica to the hafnia.", "check_against_measurements": "At this dose the method failed its check. With La, Al and Y, mean shifts from the blank were 0.37 V off, where predicting no shift gives 0.29, though the three came out in the measured order. From the stack with no layer, which wasn't the check's zero, they were 0.20 V off. The measured values were interpolated or scaled from other doses, and the other elements and quantities are unchecked at this one. No measured shift was compared for Li.", "limits": "There is no silicon channel, gate metal or fixed charge, and the layer was put at the interface by hand. The potentials have no explicit long-range electrostatics. PET-MAD's energies favour large dipoles more than r²SCAN's do, so it probably exaggerates differences between layers. The slab's free faces can set its gap. The melt's height is fixed by an assumed volume for each oxide, which the added thickness mostly repeats.", "note": "This is one small glass. Its step scatters from glass to glass by 0.6 to 1.2 V, depending on the layer, so only the mean of many is a prediction. A state's shares are as the DFT code divides it among the atoms, and another division would give other shares.", "zero_of_the_shifts": "The blank only adds HfO₂ to HfO₂, which should shift nothing, yet its vacuum step lies 0.41 ± 0.05 V from that of the stack with no layer, for an unknown cause. So the zero of these shifts is unsure by about that much, and those from the blank were mostly more negative than the measured ones.", "threshold_shift_of_all_cells_V": {"mean": -1.073, "standard_error": 0.085, "cells": 125, "mean_from_the_stack_with_no_layer": -0.671}, "r2SCAN": {"vacuum_step_hafnia_less_silica_eV": -0.142, "slab_gap_eV": 4.132, "highest_filled_state_shares": {"O": 0.94, "Si": 0.03, "Hf": 0.01, "Li": 0.02}, "lowest_empty_state_shares": {"O": 0.63, "Si": 0.32, "Hf": 0.0, "Li": 0.04}, "threshold_shift_V": -1.575, "largest_force_left_eV_per_angstrom": 0.104, "dopants": {"Li": {"effective_coordination_number": 2.93, "oxygen_bond_angstrom": 1.936, "share_of_its_oxygens_on_Si": 0.73, "share_of_its_oxygens_on_Hf": 0.5}}, "Si_O_Si_bridges": 39, "oxygens_on_one_Si": 18, "O_O_bonds": 0}, "structure_from_the_learned_potentials": {"cell_angstrom": [10.5, 10.5, 28.0], "elements": "O O Si O O O O O O Si Si Si Si O O Si O Si O O O Si Si O O Si O O Si O O O O Si O Si Si O O Si O O O O O O O O Si O O O Si O O O O Si Si Si Si O Si Si O O O O O Si O O Hf O O Hf O Hf Hf O O O Hf Hf O O Hf O Hf O Hf O O O Hf O Hf O O O O O Hf O O O O O O O O O O O O O O O O Hf O O Hf Hf O O O Hf O O Hf Hf O O O Hf O O Hf Hf O Hf Hf Hf Li O Li Li Li Li O O Li Li Li Li Li Li Li O O O", "tags": "110010010100100011101110111010101001111001101001011001010110000100111010212121212121211122222212111112212222111211112111111211222211222212212122111111111111111111", "positions_angstrom": [[7.751, 2.093, 13.041], [4.455, 8.556, 10.061], [0.344, 5.976, 6.368], [9.718, 9.804, 5.557], [3.507, 4.484, 10.351], [4.152, 6.838, 8.055], [7.251, 0.693, 5.441], [8.98, 4.153, 14.104], [0.529, 8.757, 7.675], [6.427, 2.043, 17.981], [0.458, 9.596, 9.048], [3.5, 6.407, 6.628], [6.979, 8.92, 13.259], [6.832, 5.11, 6.918], [0.654, 3.058, 8.1], [5.507, 4.121, 6.787], [7.132, 10.223, 9.906], [8.153, 9.142, 10.638], [8.186, 5.481, 9.353], [6.113, 8.684, 8.061], [2.874, 1.841, 9.321], [5.066, 4.17, 9.942], [7.366, 6.021, 10.646], [4.323, 5.068, 6.171], [0.693, 8.248, 12.5], [1.608, 9.355, 11.81], [3.795, 5.142, 12.888], [5.189, 3.599, 8.295], [1.321, 2.015, 9.135], [5.562, 2.706, 5.915], [7.892, 5.376, 12.024], [8.28, 10.356, 7.644], [3.559, 3.851, 15.215], [6.818, 10.139, 8.328], [4.544, 0.043, 5.525], [1.138, 2.021, 11.99], [2.756, 4.487, 11.823], [6.671, 9.875, 14.505], [9.579, 9.242, 9.895], [5.759, 1.071, 6.078], [3.595, 9.379, 7.675], [5.638, 8.482, 12.453], [5.635, 2.957, 10.816], [9.48, 6.137, 7.298], [2.533, 2.857, 12.21], [8.721, 3.647, 7.648], [3.735, 7.748, 5.666], [1.564, 9.124, 10.162], [0.486, 8.895, 6.041], [0.577, 2.392, 10.536], [7.579, 7.639, 10.56], [1.92, 6.02, 6.846], [4.563, 8.34, 8.479], [0.004, 2.623, 12.944], [1.916, 9.595, 5.596], [5.846, 5.574, 10.24], [0.292, 7.362, 5.472], [4.554, 9.286, 11.526], [4.209, 5.142, 14.525], [8.717, 0.44, 6.173], [3.476, 9.358, 6.047], [0.119, 4.393, 5.889], [10.071, 3.192, 6.884], [9.088, 2.566, 13.784], [9.642, 1.796, 6.171], [0.574, 0.648, 8.671], [3.12, 8.911, 12.274], [1.366, 0.423, 12.176], [4.823, 0.331, 11.476], [8.234, 5.179, 7.785], [8.065, 9.604, 12.189], [5.866, 0.78, 7.674], [6.473, 5.981, 21.032], [8.195, 7.854, 16.959], [4.724, 7.094, 20.741], [6.411, 6.925, 17.379], [6.472, 4.608, 22.504], [4.622, 4.248, 18.522], [1.226, 3.317, 22.132], [4.837, 8.107, 16.764], [2.975, 4.608, 22.503], [6.41, 0.59, 18.721], [8.224, 8.568, 22.128], [2.953, 1.633, 17.184], [1.227, 9.823, 20.546], [1.229, 0.362, 16.929], [8.202, 4.284, 18.397], [9.409, 1.708, 15.096], [2.973, 5.981, 21.03], [2.974, 9.858, 22.504], [9.974, 0.734, 21.028], [9.974, 4.611, 22.505], [2.974, 2.167, 22.559], [6.474, 7.417, 22.557], [1.26, 9.489, 18.392], [1.226, 4.572, 20.548], [10.161, 6.897, 16.996], [5.864, 5.372, 14.514], [4.789, 5.599, 17.107], [3.36, 6.499, 15.026], [7.79, 7.659, 13.866], [8.222, 4.572, 20.55], [8.224, 3.317, 22.132], [10.067, 8.354, 18.591], [9.974, 2.169, 22.556], [2.973, 7.417, 22.555], [4.724, 1.846, 20.742], [9.974, 7.42, 22.556], [7.79, 5.333, 16.648], [3.03, 8.394, 18.572], [5.004, 2.488, 17.315], [8.222, 9.822, 20.544], [1.231, 2.818, 16.756], [9.894, 3.133, 18.431], [8.602, 10.434, 16.769], [2.989, 0.479, 18.886], [8.224, 7.097, 20.741], [2.94, 5.673, 18.866], [6.579, 5.74, 18.961], [7.889, 5.71, 14.544], [6.453, 8.527, 18.679], [6.471, 3.258, 19.083], [9.951, 1.525, 17.059], [6.474, 0.732, 21.032], [9.882, 5.643, 18.713], [4.218, 0.127, 16.654], [9.973, 9.86, 22.498], [1.225, 8.567, 22.128], [4.724, 9.819, 20.547], [1.226, 1.849, 20.741], [8.357, 9.421, 18.43], [1.17, 4.219, 18.381], [4.725, 4.57, 20.546], [6.475, 2.167, 22.558], [6.475, 9.858, 22.503], [4.725, 8.565, 22.131], [1.302, 5.514, 16.857], [8.224, 1.848, 20.741], [2.974, 0.732, 21.032], [3.039, 6.865, 17.066], [1.224, 7.097, 20.74], [4.66, 9.567, 18.321], [9.973, 5.983, 21.032], [4.725, 3.316, 22.13], [4.522, 1.779, 8.695], [2.919, 3.14, 18.61], [3.91, 1.871, 11.109], [0.914, 6.884, 11.154], [1.753, 4.134, 15.475], [10.057, 4.576, 12.298], [9.967, 0.419, 18.898], [9.717, 6.581, 15.091], [6.864, 3.643, 12.252], [9.842, 7.798, 13.666], [6.488, 1.267, 11.616], [8.08, 9.102, 15.573], [4.998, 9.54, 15.373], [7.541, 0.984, 14.947], [2.601, 7.242, 13.447], [7.786, 2.436, 17.194], [1.35, 5.256, 11.821], [1.307, 8.061, 16.776]]}, "structure_after_r2SCAN": {"cell_angstrom": [10.5, 10.5, 28.0], "elements": "O O Si O O O O O O Si Si Si Si O O Si O Si O O O Si Si O O Si O O Si O O O O Si O Si Si O O Si O O O O O O O O Si O O O Si O O O O Si Si Si Si O Si Si O O O O O Si O O Hf O O Hf O Hf Hf O O O Hf Hf O O Hf O Hf O Hf O O O Hf O Hf O O O O O Hf O O O O O O O O O O O O O O O O Hf O O Hf Hf O O O Hf O O Hf Hf O O O Hf O O Hf Hf O Hf Hf Hf Li O Li Li Li Li O O Li Li Li Li Li Li Li O O O", "tags": "110010010100100011101110111010101001111001101001011001010110000100111010212121212121211122222212111112212222111211112111111211222211222212212122111111111111111111", "positions_angstrom": [[7.737, 2.193, 12.701], [4.41, 8.535, 10.048], [0.344, 5.976, 6.368], [9.718, 9.804, 5.557], [3.421, 4.54, 10.252], [4.152, 6.838, 8.055], [7.251, 0.693, 5.441], [8.867, 4.168, 14.012], [0.529, 8.757, 7.675], [6.271, 2.185, 17.789], [0.458, 9.596, 9.048], [3.5, 6.407, 6.628], [6.896, 9.034, 13.22], [6.832, 5.11, 6.918], [0.654, 3.058, 8.1], [5.507, 4.121, 6.787], [7.132, 10.264, 9.903], [8.142, 9.159, 10.614], [8.153, 5.477, 9.354], [6.113, 8.684, 8.061], [2.866, 1.86, 9.326], [4.986, 4.215, 9.895], [7.288, 6.081, 10.595], [4.323, 5.068, 6.171], [0.663, 8.261, 12.45], [1.577, 9.386, 11.791], [3.736, 5.131, 12.789], [5.189, 3.599, 8.295], [1.314, 2.014, 9.132], [5.562, 2.706, 5.915], [7.748, 5.521, 12.027], [8.28, 10.356, 7.644], [3.391, 3.855, 15.131], [6.818, 10.139, 8.328], [4.544, 0.043, 5.525], [1.079, 2.05, 11.961], [2.686, 4.514, 11.729], [6.558, 10.077, 14.375], [9.577, 9.242, 9.884], [5.759, 1.071, 6.078], [3.595, 9.379, 7.675], [5.605, 8.564, 12.37], [5.516, 3.003, 10.787], [9.48, 6.137, 7.298], [2.473, 2.893, 12.136], [8.721, 3.647, 7.648], [3.735, 7.748, 5.666], [1.568, 9.135, 10.147], [0.486, 8.895, 6.041], [0.522, 2.39, 10.503], [7.52, 7.686, 10.446], [1.92, 6.02, 6.846], [4.563, 8.34, 8.479], [-0.017, 2.682, 12.93], [1.916, 9.595, 5.596], [5.78, 5.615, 10.171], [0.292, 7.362, 5.472], [4.503, 9.341, 11.464], [4.098, 5.132, 14.44], [8.717, 0.44, 6.173], [3.476, 9.358, 6.047], [0.119, 4.393, 5.889], [10.071, 3.192, 6.884], [8.973, 2.593, 13.619], [9.642, 1.796, 6.171], [0.574, 0.648, 8.671], [3.095, 8.983, 12.256], [1.31, 0.451, 12.154], [4.782, 0.38, 11.325], [8.234, 5.179, 7.785], [8.096, 9.557, 12.18], [5.866, 0.78, 7.674], [6.327, 6.126, 20.814], [8.098, 7.94, 16.818], [4.578, 7.239, 20.523], [6.269, 7.066, 17.169], [6.325, 4.753, 22.286], [4.474, 4.384, 18.314], [1.079, 3.462, 21.914], [4.693, 8.248, 16.532], [2.829, 4.753, 22.284], [6.235, 0.738, 18.527], [8.078, 8.712, 21.91], [2.813, 1.819, 16.914], [1.08, 9.967, 20.327], [1.09, 0.502, 16.704], [8.053, 4.418, 18.198], [9.22, 1.704, 14.92], [2.826, 6.126, 20.811], [2.827, 10.003, 22.286], [9.828, 0.879, 20.81], [9.828, 4.755, 22.286], [2.828, 2.312, 22.34], [6.328, 7.562, 22.338], [1.151, 9.636, 18.172], [1.079, 4.717, 20.33], [10.052, 7.018, 16.798], [5.747, 5.322, 14.39], [4.657, 5.725, 16.896], [3.24, 6.507, 14.859], [7.567, 7.765, 13.946], [8.076, 4.717, 20.331], [8.078, 3.462, 21.913], [9.979, 8.474, 18.4], [9.828, 2.314, 22.338], [2.827, 7.562, 22.336], [4.578, 1.991, 20.523], [9.828, 7.565, 22.338], [7.641, 5.446, 16.462], [2.904, 8.538, 18.358], [4.857, 2.63, 17.127], [8.076, 9.967, 20.326], [1.033, 2.958, 16.542], [9.73, 3.255, 18.237], [8.423, 10.535, 16.616], [2.854, 0.634, 18.651], [8.077, 7.242, 20.522], [2.808, 5.814, 18.653], [6.431, 5.883, 18.745], [7.76, 5.753, 14.38], [6.303, 8.666, 18.455], [6.331, 3.393, 18.891], [9.825, 1.644, 16.886], [6.327, 0.876, 20.813], [9.739, 5.765, 18.502], [4.057, 0.283, 16.414], [9.827, 10.005, 22.279], [1.079, 8.712, 21.91], [4.577, 9.964, 20.329], [1.079, 1.994, 20.523], [8.244, 9.5, 18.261], [1.008, 4.343, 18.177], [4.579, 4.715, 20.328], [6.328, 2.312, 22.339], [6.328, 10.003, 22.285], [4.578, 8.71, 21.912], [1.176, 5.64, 16.662], [8.077, 1.993, 20.522], [2.827, 0.876, 20.814], [2.905, 6.998, 16.874], [1.077, 7.242, 20.521], [4.515, 9.733, 18.089], [9.827, 6.127, 20.814], [4.579, 3.461, 21.912], [4.59, 1.746, 8.866], [2.761, 3.286, 18.375], [3.843, 1.918, 11.122], [0.787, 6.923, 11.083], [1.571, 4.281, 15.298], [10.118, 4.653, 12.443], [9.835, 0.542, 18.686], [9.614, 6.639, 14.894], [6.729, 3.717, 12.187], [9.749, 7.956, 13.591], [6.436, 1.371, 11.511], [7.915, 9.176, 15.46], [4.831, 9.688, 15.161], [7.454, 1.038, 15.202], [2.52, 7.198, 13.279], [7.618, 2.548, 16.971], [1.294, 5.308, 11.757], [1.184, 8.197, 16.546]]}, "run_times": ["melt and quench of 2 cells with the learned potential PET-MAD, 64 runs (162 atoms): 2,382 to 5,534 s each on 4 vCPUs (AMD EPYC, Intel Xeon).", "r²SCAN relaxation, 125 runs (162 atoms): 84 to 815 s each on 16 vCPUs (AMD EPYC, Intel Xeon).", "HSE06 single point, 4 runs (162 atoms): 413 to 590 s each on 16 vCPUs (AMD EPYC)."]}